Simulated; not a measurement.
{"conductor": "Cu (fcc)", "boundary": "Σ13 (320)[001] symmetric tilt boundary", "disorientation_deg": 22.6, "guest": "Al", "series": ["The resistance that guests add to the Σ13 (320)[001] symmetric tilt boundary of Cu (fcc)", "The resistance that Al adds to conductors' grain boundaries"], "method": "Landauer transmission at zero bias between two semi-infinite perfect crystals, from plane-wave PAW DFT in our DFT code, in r²SCAN, PBEsol and LAK (the meta-GGA of Lebeda, Aschebrock and Kümmel), all on one structure. The junction's potential comes from a slab of 98 atoms, with about 15 Å or more of each crystal, k-points that span 38 Å or more, a Gaussian smearing of 0.1 eV and no search for lower electronic states. Each crystal's potential comes from a bulk run of its own. The plane waves fade out smoothly around 450 eV in r²SCAN, 360 eV in PBEsol and 570 eV in LAK. The conductance per area, G, is averaged over the electrons' energies at 300 K, with the atoms at rest, and is summed over 1,808 inequivalent k-points in r²SCAN, which the program refined. With G₁ and G₂ the perfect crystals' ballistic conductances, the specific resistance is 1/G − (1/G₁ + 1/G₂)/2, a formula that takes the arriving electrons' directions to be randomised. 1 fΩ m² is 10⁻¹⁵ Ω m². Those sizes and methods are of the cell with 4.34 guests per nm². The clean boundary has the same cutoffs, in its own repeat.", "structure_found_by": "The clean boundary is flat, ordered and at 0 K. 3,648 trials on interatomic potentials, ranked by the learned potential PET-MAD, proposed its forms. r²SCAN relaxed the best in a periodic bicrystal, whose boundaries are about 13 Å apart, and this is the lowest that ended soundly, or the simplest that ties with it. It was then set between two perfect crystals at r²SCAN's lattice, which were held at the offset of that bicrystal's grains, and r²SCAN relaxed the 19 Å between them again, in a slab with about 7 Å or more of each. At 1.45 guests per nm², a learned potential proposed the guest's sites, r²SCAN relaxed 7 of them, and the lowest sound one was taken. Each denser cell starts from that site in a smaller repeat, with no new search, so it needn't be the lowest form at its coverage, and whether it would form wasn't calculated. Every cell was relaxed as a bicrystal with guests at one of its two boundaries, whose grains could part and slide, and then between perfect crystals as the clean one was. The guests are an ordered array, and not a random one. The dilute guest had no moment over 0.1 μB, so no cell has spin.", "tests": "On 15 ordered grain boundaries in 11 conductors, 25 Å of each crystal in the slab changed the resistance by at most 0.5%. Relaxing a region about 10 Å thicker around each of those boundaries changed its resistance by at most 2%. As a second code, SIESTA with TBtrans repeated 200 of our smaller ordered boundaries in PBEsol, on the same structures and by the same formula. Of those, 95 had a guest, and 183 were drawn at random. It gave no result on 2 more. Our DFT code's whole resistance differed from SIESTA's by a median 1.3%, and by at most 20%. In seven null tests, in which the guest was the host's own atom in a shaken supercell, the resistance came within 1.5% of the clean boundary's, and our margin for a real change is twice that. Without the refined run, what the guests add in the main method moved by a median 0.2% of the clean boundary's resistance, and by at most 3%, in 51 cells of 19 cases. A null test at copper's coherent twin was then 3.6% off, so without that run the margin is 7% at a boundary that reflects under a tenth.", "lab_check": "We found no usable measurement of what a known amount of an impurity adds to a boundary's resistance. On elemental metals' clean boundaries this method missed its lab check, as in earlier studies, since real polycrystals resisted up to several times as much.", "the_dilute_site": {"about": "In r²SCAN, PBEsol and RPBE, on r²SCAN's structures, scaled to each method's lattice, at a fixed length and at 0 K. A negative energy favours the boundary over the guest's lowest site in the bulk. In 20 tests, twice the area moved such an energy by about 0.04 eV on average (3 to 6% of the mean size), and by 0.2 eV at most. The lab check above isn't of these energies.", "sort": "in place of Cu", "distance_from_the_boundary's_plane_A": 0.0, "segregation_energy_eV": {"r²SCAN": -0.21, "PBEsol": -0.24, "RPBE": -0.12}}, "by_coverage": [{"guests_per_nm2": 1.45, "guests'_spacing_along_their_rows_and_between_those_A": [8.4, 8.2], "doubts": ["Some of these results are doubtful; see the notes after them."], "results": {"r²SCAN": {"specific_resistance_fOhm_m2": 0.117, "conductance_per_fOhm_m2": 1.025, "perfect_crystal's_ballistic_conductance_per_fOhm_m2": 1.16, "percent_of_channels_reflected": 12.0, "program's_estimate_of_the_k_sum's_error_in_the_conductance_percent": 0.5}, "PBEsol": {"specific_resistance_fOhm_m2": 0.114, "conductance_per_fOhm_m2": 1.029, "perfect_crystal's_ballistic_conductance_per_fOhm_m2": 1.17, "percent_of_channels_reflected": 11.8, "program's_estimate_of_the_k_sum's_error_in_the_conductance_percent": 0.6}, "LAK": {"specific_resistance_fOhm_m2": 0.122, "conductance_per_fOhm_m2": 1.017, "perfect_crystal's_ballistic_conductance_per_fOhm_m2": 1.16, "percent_of_channels_reflected": 12.4, "program's_estimate_of_the_k_sum's_error_in_the_conductance_percent": 0.5}}, "clean_boundary's_specific_resistance_fOhm_m2": {"r²SCAN": 0.117, "PBEsol": 0.116, "LAK": 0.12}, "added_resistance_fOhm_m2": {"r²SCAN": -0.001, "PBEsol": -0.001, "LAK": 0.002}, "added_as_percent_of_the_clean": {"r²SCAN": 0, "PBEsol": -1, "LAK": 2}, "agreement": "The change is within our margin of 3% in every method.", "in_r²SCAN": {"guest's_neighbours_within_1.25_times_its_shortest_bonds_A": {"Cu": [2.67, 2.67, 2.67, 2.67, 2.68, 2.68, 2.68, 2.71, 2.71, 2.71, 2.71, 2.8, 2.8]}, "widening_over_the_clean_boundary_A": 0.03, "grains'_slide_from_the_start_A": 0.0, "largest_change_in_a_distance_under_3.5_A_from_the_start_A": 0.04, "guest's_Bader_charge_e": 1.34}, "notes_on_the_results": {"doubts": ["In r²SCAN and PBEsol and LAK this cell or the clean one lacks the second, refined self-consistent run, so their difference is less sure."]}}, {"guests_per_nm2": 4.34, "guests'_spacing_along_their_rows_and_between_those_A": [3.6, 6.4], "doubts": ["Some of these results are doubtful; see the notes after them."], "results": {"r²SCAN": {"specific_resistance_fOhm_m2": 0.17, "conductance_per_fOhm_m2": 0.9721, "perfect_crystal's_ballistic_conductance_per_fOhm_m2": 1.16, "percent_of_channels_reflected": 16.5, "program's_estimate_of_the_k_sum's_error_in_the_conductance_percent": 0.3}, "PBEsol": {"specific_resistance_fOhm_m2": 0.163, "conductance_per_fOhm_m2": 0.9798, "perfect_crystal's_ballistic_conductance_per_fOhm_m2": 1.17, "percent_of_channels_reflected": 16.0, "program's_estimate_of_the_k_sum's_error_in_the_conductance_percent": 0.3}, "LAK": {"specific_resistance_fOhm_m2": 0.183, "conductance_per_fOhm_m2": 0.9584, "perfect_crystal's_ballistic_conductance_per_fOhm_m2": 1.16, "percent_of_channels_reflected": 17.6, "program's_estimate_of_the_k_sum's_error_in_the_conductance_percent": 0.3}}, "clean_boundary's_specific_resistance_fOhm_m2": {"r²SCAN": 0.117, "PBEsol": 0.116, "LAK": 0.12}, "added_resistance_fOhm_m2": {"r²SCAN": 0.053, "PBEsol": 0.048, "LAK": 0.063}, "added_as_percent_of_the_clean": {"r²SCAN": 45, "PBEsol": 41, "LAK": 52}, "agreement": "All 3 methods with a value have it raise the resistance, by 41% to 52%.", "in_r²SCAN": {"guest's_neighbours_within_1.25_times_its_shortest_bonds_A": {"Cu": [2.67, 2.67, 2.67, 2.67, 2.67, 2.67, 2.7, 2.72, 2.72, 2.72, 2.72, 2.83, 2.83]}, "widening_over_the_clean_boundary_A": 0.08, "grains'_slide_from_the_start_A": 0.01, "largest_change_in_a_distance_under_3.5_A_from_the_start_A": 0.06, "guest's_Bader_charge_e": 1.35}, "notes_on_the_results": {"doubts": ["In r²SCAN and PBEsol and LAK this cell or the clean one lacks the second, refined self-consistent run, so their difference is less sure."]}}], "the_boundary": {"about": "In r²SCAN, for the clean boundary in the periodic bicrystal. A bond joins atoms within 3.05 Å. An atom is disturbed if its neighbours lie, as a root mean square, over a tenth of the shortest bond from their places in either grain.", "lattice_constants_A": [3.576, 3.576, 3.576], "energy_J_m2": 0.842, "excess_volume_A3_per_A2": 0.23, "repeat's_area_A2": 23.0, "the_boundary's_plane_is": "a mirror", "disturbed_atoms_per_nm2": 34.7, "net_bonds_missing_per_nm2": 13.0, "shortest_distances_A": {"bicrystal": {"Cu–Cu": 2.27}, "bulk": {"Cu–Cu": 2.53}}}, "structure_at_4.34_guests_per_nm2": {"guest's_place_among_the_atoms_between_counted_from_0": 19, "repeat_in_the_plane_A": [[3.5757, 0.0, 0.0], [1.7878, 6.4461, 0.0]], "lower_crystal": {"fills_the_heights_below_A": 3.128, "vectors_A": [[-3.5757, 0.0, 0.0], [-1.7878, -6.4461, 0.0], [0.0, 2.4793, 0.4959]], "atoms_A": [["Cu", 0.0, -0.008, 6.351]]}, "atoms_between_A": [["Cu", 1.788, 4.455, 3.38], ["Cu", 3.576, 0.485, 3.875], ["Cu", 3.576, 2.97, 4.363], ["Cu", 3.576, 5.442, 4.881], ["Cu", 1.788, 1.482, 5.352], ["Cu", 1.788, 3.96, 5.868], ["Cu", 1.788, 6.43, 6.364], ["Cu", 3.576, 2.481, 6.835], ["Cu", 3.576, 4.94, 7.389], ["Cu", 1.788, 0.977, 7.814], ["Cu", 1.788, 3.474, 8.374], ["Cu", 1.788, 5.916, 8.871], ["Cu", 3.576, 1.997, 9.254], ["Cu", 3.576, 4.44, 9.954], ["Cu", 1.788, 0.49, 10.258], ["Cu", 1.788, 3.008, 10.915], ["Cu", 1.788, 5.448, 11.442], ["Cu", 3.576, 1.531, 11.593], ["Cu", 1.788, 0.199, 12.737], ["Al", 3.576, 3.947, 12.736], ["Cu", 3.576, 1.531, 13.881], ["Cu", 1.788, 5.448, 14.031], ["Cu", 1.788, 3.009, 14.558], ["Cu", 1.788, 0.49, 15.216], ["Cu", 3.576, 4.44, 15.519], ["Cu", 3.576, 1.997, 16.219], ["Cu", 1.788, 5.917, 16.602], ["Cu", 1.788, 3.474, 17.099], ["Cu", 1.788, 0.977, 17.659], ["Cu", 3.576, 4.94, 18.084], ["Cu", 3.575, 2.482, 18.638], ["Cu", 1.788, 6.43, 19.11], ["Cu", 1.788, 3.96, 19.605], ["Cu", 1.788, 1.482, 20.121], ["Cu", 3.575, 5.443, 20.592], ["Cu", 3.575, 2.971, 21.11], ["Cu", 3.575, 0.485, 21.598], ["Cu", 1.788, 4.456, 22.093]], "upper_crystal": {"fills_the_heights_above_A": 22.345, "vectors_A": [[3.5757, 0.0, 0.0], [1.7878, 6.4461, 0.0], [0.0, -2.4793, 0.4959]], "atoms_A": [["Cu", 0.0, -0.008, 19.122]]}}, "run_times": ["r²SCAN relaxation between two leads, in our DFT code (66 atoms): 12 s on one H200.", "r²SCAN relaxation of a bicrystal and its third vector, in our DFT code, 2 runs (150 atoms): 89 to 137 s each on 32 vCPUs (AMD EPYC, AMD EPYC 9755).", "r²SCAN relaxation between two leads, in our DFT code, 2 runs (66 to 198 atoms): 114 to 504 s each on 32 vCPUs (Intel Xeon).", "r²SCAN transmission in our DFT code, 3 runs (98 to 294 atoms): 50 to 512 s each on one H100.", "PBEsol transmission in our DFT code, 3 runs (98 to 294 atoms): 50 to 447 s each on one H100.", "LAK transmission in our DFT code, 2 runs (98 to 294 atoms): 170 to 615 s each on one H100.", "LAK transmission in our DFT code (98 atoms): 562 s on 32 vCPUs (AMD EPYC).", "r²SCAN relaxation of a bicrystal and its third vector, in our DFT code, 2 runs (50 atoms): 28 to 34 s each on 16 vCPUs (AMD EPYC 9R45, Intel Xeon)."]}